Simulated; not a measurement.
{"step": "SiClF* → SiCl* + F*", "face": "hexagonal MoSi₂(10-11)", "about": "Part of a network of reactions for the thermal atomic layer deposition of MoSi2 on itself. The slab was cut from the crystal at rev-vdW-DF2's lattice (a = 4.612, c = 6.600 Å), and is 6.8 Å thick, with its lowest 45% of atoms held and Si outermost. In rev-vdW-DF2 it had the lowest surface energy, by only 0.7%, of 24 endings of 6 low-index faces that aren't polar, each in its smallest cell, at chemical potentials midway between those of the film's equilibria with its two neighbouring solids. In rev-vdW-DF2's tests of this slab with Cl, CO and an adatom, a finer k-mesh than the energies' moved an energy of adsorption by up to 0.02 eV (1.5%), a wider cell (where the site was the same) by 0.02 eV (1.3%), and more held layers by 0.03 eV (2.0%), where the percentages are of those energies' mean size. The solid MoSi2 of a cycle's reactions is the usual form, against which this one's static energy is +0.028 eV an atom in rev-vdW-DF2. The film is taken to be this form of the crystal, though it may grow in another, or be amorphous.", "method": "Plane-wave PAW DFT in our DFT code. rev-vdW-DF2 made the structures and vibrations, from starts that learned potentials proposed, and r²SCAN+rVV10, optB88-vdW and RPBE are single points on those structures. optB88-vdW is close kin to rev-vdW-DF2, so their agreement shows little, and RPBE has no dispersion, so it binds large fragments too weakly. A star marks what is adsorbed. Each fragment is alone in its cell on a clean face, where a film that grows is crowded and rough. Energies are electronic, with no zero-point energy unless they say so. The slab is Mo18Si42, with its lowest 27 atoms held, in a cell of 1.07 nm² by 22.5 Å, with a dipole correction. Its k-mesh is 2×2 shifted for structures and 3×3 for energies, which are extrapolated from a Gaussian smearing of 0.2 eV. Each energy had a search for lower electronic states. rev-vdW-DF2's also tested for a magnet, and the other methods have spin only where it found one. Wavenumbers are with the slab held still, so by the reduced mass the stretch of a bond to one of its atoms is too low, by up to about half where that atom is much the lighter. Reactants and products are each at their lowest found, and apart, from runs that aren't among those timed here. Atoms count as bonded within 1.22 times the sum of their covalent radii plus 0.1 Å, and hollows of different stacking aren't told apart.", "search": "The learned potential PET-MAD began 18 scans and 40 guesses with the bonds half made, and refined the lowest, which it also tried at 24 other places. Another learned potential climbed from 32 copies of the lowest tops. DFT tried 3 of the lowest paths, and a lower one may exist. Moves between sites and conformers are taken to be faster than the step. One calculator jumped between all these structures, which is the likely cause of any warning on its trajectory's energy.", "known_errors": ["Against 15 barriers of small molecules on Ru, Rh, Ir and NiAl, derived from measurements (three are those of functionals that match molecular beams, one of them RPBE), the mean absolute error was 0.41 eV (46% of the mean size) in rev-vdW-DF2, 0.50 (55%) in r²SCAN+rVV10, 0.35 (39%) in optB88-vdW and 0.16 (18%) in RPBE. On average rev-vdW-DF2 put the 7 from the gas 0.56 eV (77%) too low, the 5 splittings on the surface 0.29 eV (31%) too low and the 3 recombinations 0.28 eV (22%) too high. In rev-vdW-DF2, 29 differences between them of over 0.2 eV (0.87 on average) were 58% off, and 86% had the right sign. So rev-vdW-DF2 missed our pass mark (0.2 eV and 25%, with differences under 50% off and 85% right in sign). RPBE met it. Trends between faces are barely tested. No measured case had a halogen, a precursor or a large ligand, or was on Mo or a silicide.", "A random 162 steps were searched again on PET-MAD alone, about three times as hard and from another seed. In rev-vdW-DF2 its top was over 0.1 eV lower (about 14% of a typical barrier) in 24, and that much higher in 11. Only 10 of the lower ones were converged saddles that lead to the products, and those were at most 0.5 eV lower.", "As a test of the program alone, VASP made r²SCAN+rVV10 single points on the same structures for 1099 steps of smaller fragments without spin. Its barriers differed from our DFT code's by a mean 0.004 eV (0.6% of their mean size), and by at most 0.03."], "outcome": "The top is a saddle that was converged on DFT's forces, with a negative curvature along its mode. DFT relaxations from its two sides gave the structures before and after it. Those could stop at 0.05 eV/Å, so either may be a shelf and no true minimum.", "top_above_the_reactants_eV": {"rev-vdW-DF2": 0.31, "r²SCAN+rVV10": 0.37, "optB88-vdW": 0.42, "RPBE": 0.39, "range": "0.11 eV, 30% of their mean size (0.11 eV without RPBE)"}, "reaction_energy_eV": {"rev-vdW-DF2": -0.05, "r²SCAN+rVV10": -0.07, "optB88-vdW": 0.03, "RPBE": -0.08, "range": "0.11 eV, of values near zero (0.10 eV without RPBE)", "signs": "too near zero to tell"}, "rates": {"about": "By transition-state theory, at kT/h over the highest in free energy of the top and the two sides, with no tunnelling, diffusion or count of equivalent paths. Where two fragments meet, a constant is per site, and is to be multiplied by both coverages. The adsorbate's atoms vibrate harmonically on a rigid slab, with imaginary modes and those under 50 cm⁻¹ raised to that, which understates the entropy of what is loosely bound.", "°C": [200, 300, 400], "forward": {"rev-vdW-DF2_zero_point_change_to_the_top_eV": -0.02, "rev-vdW-DF2_prefactor_over_the_top_at_300_°C_per_s": "1.3e+12", "log10_rate_constant_per_s": {"rev-vdW-DF2": [8.9, 9.5, 9.9], "r²SCAN+rVV10": [8.3, 9.0, 9.5], "optB88-vdW": [7.9, 8.6, 9.1], "RPBE": [8.2, 8.9, 9.4], "range": [1.0, 0.9, 0.8], "range_without_RPBE": [1.0, 0.9, 0.8]}}, "backward": {"rev-vdW-DF2_zero_point_change_to_the_top_eV": 0.0, "rev-vdW-DF2_prefactor_over_the_top_at_300_°C_per_s": "1.3e+12", "log10_rate_constant_per_s": {"rev-vdW-DF2": [8.3, 9.0, 9.4], "r²SCAN+rVV10": [7.5, 8.3, 8.9], "optB88-vdW": [8.0, 8.8, 9.3], "RPBE": [7.2, 8.0, 8.7], "range": [1.1, 1.0, 0.7], "range_without_RPBE": [0.8, 0.7, 0.5]}}}, "in_rev-vdW-DF2": {"apart": {"SiClF*": "Si to 1 Mo and 1 Si", "F*": "F to 1 Si", "SiCl*": "Si to 2 Mo and 3 Si"}, "along_the_path": {"before": {"eV_against_the_top_on_the_structures_mesh": -0.06, "parting_F1–Si2_Å": 1.64, "bonded": "Si to 2 Mo and 2 Si"}, "top": {"eV_against_the_top_on_the_structures_mesh": 0.0, "parting_F1–Si2_Å": 1.75, "bonded": "F to 1 Si; Si to 2 Mo and 3 Si"}, "after": {"eV_against_the_top_on_the_structures_mesh": -0.22, "parting_F1–Si2_Å": 2.75, "bonded": "F to 1 Si; Si to 2 Mo and 3 Si"}}, "at_the_top": {"bonds_to_the_slab_Å": {"F1–Si(s)": [2.16], "Si2–Mo(s)": [2.54, 2.61], "Si2–Si(s)": [2.76, 2.78, 2.79]}, "own_bonds_Å": {"F1–Si2": 1.75, "Si2–Cl3": 2.09}, "bader_charge_e": -0.4, "bader_charges_e": {"F1": -0.88, "Si2": 1.2, "Cl3": -0.72}, "work_function_eV": {"clean": 5.07, "with_it": 5.23}, "d_band_centre_of_the_bonded_atoms_when_clean_eV": -0.19, "largest_move_of_a_slab_atom_Å": 0.21, "wavenumbers_cm-1": "46i 71 144 149 171 235 279 501 546", "structure_Å": "F1 0.00 0.00 1.31; Si2 0.80 1.36 0.57; Cl3 1.68 1.99 2.36; Si(s) -0.35 -0.86 -0.64; Mo(s) 1.79 0.47 -1.60; Mo(s) 0.41 3.28 -1.16; Si(s) 2.88 2.76 -0.61; Si(s) -1.87 1.94 0.01"}}, "run_times": ["a search for a fragment's poses with the learned potential PET-MAD (63 atoms): 456 s on 16 vCPUs (Intel Xeon).", "a search for a step's saddles with the learned potential PET-MAD (63 atoms): 431 s on 16 vCPUs (AMD EPYC).", "rev-vdW-DF2 search for a saddle and its ends in our DFT code, with the learned potential PET-MAD choosing the steps (63 atoms): 506 s on 16 vCPUs (AMD EPYC).", "rev-vdW-DF2 relaxation of a slab in our DFT code (60 atoms): 35 s on 16 vCPUs (Intel Xeon).", "rev-vdW-DF2 single point on a slab in our DFT code, with a search for lower electronic states, 3 runs (60 to 63 atoms): 17 to 202 s each on 16 vCPUs (AMD EPYC).", "r²SCAN+rVV10 single point on a slab in our DFT code, with a search for lower electronic states, 2 runs (60 to 63 atoms): 61 to 70 s each on 16 vCPUs (AMD EPYC).", "optB88-vdW single point on a slab in our DFT code, with a search for lower electronic states, 2 runs (60 to 63 atoms): 22 to 101 s each on 16 vCPUs (AMD EPYC, Intel Xeon).", "RPBE single point on a slab in our DFT code, with a search for lower electronic states, 2 runs (60 to 63 atoms): 34 to 40 s each on 16 vCPUs (Intel Xeon).", "searches for saddles and their ends with a learned potential, and not DFT (63 atoms): 15 s on one shared H100.", "rev-vdW-DF2 force constants of an adsorbate by finite differences in our DFT code (63 atoms): 278 s on 16 vCPUs (Intel Xeon)."]}